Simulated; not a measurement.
{"formula": "GaAl7N8", "space_group": "Cm", "property": "core-level binding energy in X-ray photoemission", "of": {"line": "Al 2p3/2"}, "method": {"name": "HSE06 without the valence electrons' spin–orbit coupling, with a core electron taken out of one atom in a supercell of 64 atoms, and the valence electrons relaxed (ΔSCF)", "program": "dft", "known_error": "In our tests without moments, this calculation in HSE06 missed 25 measured lines of B to Ti by 0.45 eV on average, mostly on the low side."}, "notes": ["The hole leaves the supercell charged. The DFT code adds 0.55 eV for its periodic images, with the electrons' permittivity of 4.3 to 4.5 that it gives in r²SCAN.", "Counted from the valence band's top, an energy tells as much of that top as of the atom's charge, and a spectrum that is counted from the Fermi level would lie higher.", "The sites of Al are numbered as the structure lists them, and a value without a site is the mean over its atoms.", "The energies are the calculation's own, with no measured line to set their scale. In the supercell, the DFT code's search for a lower state of the electrons was off. Satellites, vibrations and surfaces are left out.", "The remaining notes are on the crystal's structure and ground state.", "The gap in r²SCAN is typically 20 to 30% too narrow, by our tests."], "values": {"binding_energy_from_the_valence_band_top_eV": 70.88, "binding_energy_from_the_valence_band_top_by_site_eV": {"Al1": 70.91, "Al2": 70.88, "Al3": 70.92, "Al4": 70.85, "Al5": 70.89}, "counted_from": "the valence band's top"}, "structure": {"cell": {"a": 10.018, "b": 6.231, "c": 7.364, "beta": 132.88}, "sites": [["Ga", "2a", 0, 0, 0], ["Al", "2a", 0.0854, 0, 0.6667], ["Al", "2a", 0.5012, 0, 0.0005], ["Al", "2a", 0.5827, 0, 0.666], ["Al", "4b", 0.2511, 0.2502, 0.5007], ["Al", "4b", 0.3348, 0.2494, 0.1681], ["N", "2a", 0.3109, 0, 0.0007], ["N", "2a", 0.3929, 0, 0.6667], ["N", "2a", 0.8053, 0, 1], ["N", "2a", 0.8928, 0, 0.6602], ["N", "4b", 0.0613, 0.2506, 0.5007], ["N", "4b", 0.1471, 0.2547, 0.1709]], "relaxed_in": "r²SCAN", "starting_structure": "an ordered model of a disordered alloy, made by putting other elements into a structure from the Materials Project or the Crystallography Open Database and relaxing it with the learned potential PET-OMat"}, "ground_state": {"method": "r²SCAN", "program": "dft", "energy_above_hull_meV_per_atom": 3, "magnetic_order": "none"}, "notes_on_the_results": {"notes": ["The same calculation in plain r²SCAN gives a mean of 73.02 eV. Part of that difference is the core's own, and alike in all of the element's crystals."]}, "run_times": {"this_property": ["HSE06 single point (16 atoms, 32 k-points): 11 s on 16 vCPUs (AMD EPYC).", "r²SCAN DFPT permittivity and Born charges with their ground state (16 atoms, 63 k-points, further k-points of its own for the field's response): 10 s on 16 vCPUs (AMD EPYC).", "pydefect, image-charge correction: 2 s on 4 vCPUs (AMD EPYC).", "HSE06 ΔSCF core-level binding energy from a ground state and a spin-polarised core-hole run, 5 runs (64 atoms, 8 k-points): 8.6 to 21 min each on 16 vCPUs (AMD EPYC), summing to 66 min.", "r²SCAN single point (16 atoms, 32 k-points): 6 s on 4 vCPUs (AMD EPYC).", "r²SCAN ΔSCF core-level binding energy from a ground state and a spin-polarised core-hole run, 5 runs (64 atoms, 8 k-points): 31 to 48 s each on 16 vCPUs (AMD EPYC), summing to 3.2 min.", "Together these used 19 vCPU-hours."]}}